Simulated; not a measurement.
{"formula": "La4N2S3", "space_group": "Pnnm", "property": "orbital make-up of the electronic states", "method": {"name": "r²SCAN, with Löwdin's projections of the states", "program": "our DFT code", "known_error": "In our tests on 61 crystals, our DFT code and VASP agreed within 0.05 eV on a centre and 1 point on a share nine times in ten, but another choice of orbitals often changes a share by 10 to 60% of itself, and typically moves a centre by 0.1 eV, or by 0.3 for an early metal's d and 0.7 for a metal's p."}, "notes": ["Our DFT code projects the states on free atoms' orbitals, made orthogonal by Löwdin's method, and our own script averages over energy, so counts and shares are approximate.", "A shell's centre is the mean energy of the middle 80% of its filled states, over all its element's atoms, and its marks are the means around their 10% and 90% points. Its count includes its share of the bonds, so a formally empty shell has one too.", "What a shell has below the lowest energy that is counted, as in the 2s bands of N, O and F, is left out, so its count can be short.", "Energies are from the valence-band top, and states are counted down to −12 eV. A shell may have gaps between its marks, so its centre is a mean and needn't be a level. Weight in a distant band can pull a mark far out, and the centre too.", "The shares of the highest filled and the lowest empty state are means over any states that are degenerate with them. Those within 0.3 eV can differ, since a flatter band nearby can outweigh that state.", "The rest of the states lies in shells that aren't named, such as most elements' outer s, or in no orbital, as between the atoms. Most metals' empty p shells aren't projected on, so their neighbours' counts and shares take in part of that weight.", "The d shell of La is wide enough to take in part of the neighbours' states, so its weight in the filled states can be too high.", "The f shell of La is empty in the free atom, so its count is mixed in from other states, and its weight in the filled states depends much on the projection.", "r²SCAN puts the empty f levels of La too low, so their share of the lowest empty states can be too high.", "The remaining notes are on the crystal's structure and ground state.", "The gap in r²SCAN is typically 20 to 30% too narrow, by our tests."], "values": {"filled_shells": {"La 5d": {"electrons_per_atom": 1.7, "centre_eV": -2.44, "lower_mark_eV": -9.2, "upper_mark_eV": -0.8}, "La 4f": {"electrons_per_atom": 0.2, "centre_eV": -1.19, "lower_mark_eV": -4.9, "upper_mark_eV": -0.4}, "N 2p": {"electrons_per_atom": 3.9, "centre_eV": -1.04, "lower_mark_eV": -2.2, "upper_mark_eV": -0.4}, "S 3p": {"electrons_per_atom": 4.7, "centre_eV": -2.2, "lower_mark_eV": -3.1, "upper_mark_eV": -1.0}}, "shares_within_0.3_eV_of_the_valence_band_top_percent": {"N 2p": 65, "S 3p": 14, "La 4f": 8, "La 5d": 8, "the rest": 5}, "shares_within_0.3_eV_of_the_conduction_band_bottom_percent": {"La 5d": 75, "La 4f": 7, "S 3p": 6, "N 2p": 3, "the rest": 9}, "shares_of_the_highest_filled_state_percent": {"N 2p": 64, "S 3p": 17, "La 4f": 9, "La 5d": 5, "the rest": 5}, "shares_of_the_lowest_empty_state_percent": {"La 5d": 78, "S 3p": 6, "La 4f": 5, "N 2p": 3, "the rest": 8}}, "structure": {"cell": {"a": 6.723, "b": 15.665, "c": 4.086}, "sites": [["La", "4g", 0.2197, 0.435, 0], ["La", "4g", 0.2716, 0.1556, 0], ["N", "4g", 0.1268, 0.5831, 0], ["S", "2a", 0, 0, 0], ["S", "4g", 0.2894, 0.7984, 0]], "relaxed_in": "r²SCAN", "starting_structure": "a calculated one from the Materials Project"}, "ground_state": {"method": "r²SCAN", "program": "our DFT code", "energy_above_hull_meV_per_atom": 0, "magnetic_order": "none"}, "run_times": {"this_property": ["Our DFT code, r²SCAN single point with density of states (18 atoms, 72 k-points, 504-point k-mesh for the density of states): 92 s on 16 vCPUs (Intel Xeon)."]}}